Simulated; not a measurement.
{"formula": "BaSrCa2S4", "space_group": "Imma", "property": "electric field gradients and quadrupole couplings", "method": {"name": "r²SCAN+rVV10", "program": "dft", "known_error": "In our tests on 74 crystals, 83 quadrupole couplings of various elements lay typically 10% from the measured ones, and within 25% four times in five, though small ones can be far off."}, "notes": ["The gradients are for atoms at rest. Vzz is the tensor's principal value of largest size. A coupling is the size of eQVzz/h, for the isotope's tabulated quadrupole moment Q (Stone, IAEA, INDC(NDS)-0833, 2021). A site's number counts its element's sites in the structure's order.", "The remaining notes are on the crystal's structure and ground state.", "The gap in r²SCAN+rVV10 is typically 20 to 30% too narrow, by our tests."], "structure": {"cell": {"a": 8.392, "b": 8.426, "c": 11.894}, "sites": [["Ba", "4c", 0.25, 0.25, 0.25], ["Sr", "4a", 0, 0, 0], ["Ca", "4b", 0, 0, 0.5], ["Ca", "4d", 0.25, 0.25, 0.75], ["S", "8h", 0, 0.019, 0.7455], ["S", "8i", 0.2414, 0.25, 0.5092]], "relaxed_in": "r²SCAN+rVV10", "starting_structure": "a calculated one from the Alexandria database"}, "values": {"sites": {"Ba": {"Vzz_1e21_V_per_m2": 3.67, "asymmetry": 0.44, "isotope": "137Ba", "quadrupole_coupling_size_MHz": 21.0, "highest_NQR_line_MHz": 10.8}, "Sr": {"Vzz_1e21_V_per_m2": 1.69, "asymmetry": 0.5, "isotope": "87Sr", "quadrupole_coupling_size_MHz": 12.5, "highest_NQR_line_MHz": 2.04}, "Ca1": {"Vzz_1e21_V_per_m2": -0.66, "asymmetry": 0.33, "isotope": "43Ca", "quadrupole_coupling_size_MHz": 0.651, "highest_NQR_line_MHz": 0.138}, "Ca2": {"Vzz_1e21_V_per_m2": -0.58, "asymmetry": 0.31, "isotope": "43Ca", "quadrupole_coupling_size_MHz": 0.571, "highest_NQR_line_MHz": 0.121}, "S1": {"Vzz_1e21_V_per_m2": 1.59, "asymmetry": 0.27, "Vzz_axis": "along c (along its bonds to Ca and Sr)", "isotope": "33S", "quadrupole_coupling_size_MHz": 2.66, "highest_NQR_line_MHz": 1.35}, "S2": {"Vzz_1e21_V_per_m2": -1.57, "asymmetry": 0.13, "Vzz_axis": "along c (along its bonds to Ba and Ca)", "isotope": "33S", "quadrupole_coupling_size_MHz": 2.63, "highest_NQR_line_MHz": 1.32}}}, "ground_state": {"method": "r²SCAN+rVV10", "program": "dft", "energy_above_hull_meV_per_atom": 42, "magnetic_order": "none"}, "notes_on_the_results": {"notes": ["By Löwdin's projections, S1's p orbital along the axis of Vzz holds 1.63 electrons, and the two across it 1.63 each on average; S2's p orbital along the axis of Vzz holds 1.64 electrons, and the two across it 1.64 each on average. These counts move charge from anions to cations, so they compare only between sites with like neighbours, and to about 0.03 electron. In our tests an imbalance of under 0.2 electron followed the gradient poorly."]}, "run_times": {"this_property": ["r²SCAN+rVV10 single point with electric field gradients (16 atoms, 5×5×5 k-mesh): 10 s on 16 vCPUs (AMD EPYC).", "r²SCAN+rVV10 single point (16 atoms, 5×5×5 k-mesh): 13 s on 16 vCPUs (AMD EPYC).", "Together these used 6.1 vCPU-minutes."]}}